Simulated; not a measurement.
{"formula": "NaInS2", "space_group": "R-3m", "property": "Seebeck coefficient against doping and temperature", "of": {"carriers": "electrons"}, "method": {"name": "Boltzmann equation at a constant relaxation time, on r²SCAN's bands with spin–orbit coupling", "program": "The DFT code and BoltzTraP2 26.3.1", "known_error": "In our only tests with gaps over 1 eV in r²SCAN, on three oxides and TiCoSb, whose gaps reach 2.2 eV, it fell short of all 14 measured coefficients, typically by a third."}, "notes": ["BoltzTraP2 interpolated the bands from 519 k-points that symmetry leaves distinct, and misses further points near the edges by about 2 meV.", "Each mass is that of one parabolic band with as many electrons and the same conductivity or Seebeck coefficient.", "The values without an axis are for grains of all orientations side by side.", "While one sign of carrier conducts, the coefficient depends on how the relaxation time changes with energy, and not on its length. The second set of values has scattering in proportion to the density of states, which in doped crystals missed measurements by more, nearly always falling short, and sometimes had the wrong sign.", "The highest power factor is sought among the dopings of 10¹⁷ to 10²¹ per cm³ that give the coefficient the carriers' own sign, and leave the Fermi level within 0.5 eV of the gap.", "Doping only moves the Fermi level in the static crystal's bands, which is crude at 10²¹ per cm³. Phonon drag and polarons are left out, and whether the crystal can be so doped or so heated isn't calculated.", "The remaining notes are on the crystal's structure and ground state.", "The gap in r²SCAN is typically 20 to 30% too narrow, by our tests."], "caution": "The crystal's structure or ground state is in some doubt; see the notes after the results.", "structure": {"cell": {"a": 3.822, "c": 19.915}, "sites": [["Na", "3a", 0, 0, 0], ["In", "3b", 0, 0, 0.5], ["S", "6c", 0, 0, 0.24]], "relaxed_in": "r²SCAN", "starting_structure": "a measured one from the Crystallography Open Database"}, "values": {"net_doping_per_cm3": [1e+18, 1e+19, 1e+20, 1e+21], "seebeck_coefficient_microvolt_per_K": {"300 K": [-487, -291, -119, -32], "600 K": [-578, -381, -193, -64], "900 K": [-634, -436, -244, -93]}, "seebeck_coefficient_with_scattering_by_density_of_states_microvolt_per_K": {"300 K": [-436, -243, -84, -12], "600 K": [-527, -330, -147, -26], "900 K": [-578, -380, -190, -43]}, "seebeck_coefficient_by_axis_microvolt_per_K": {"a": {"300 K": [-487, -292, -119, -33], "600 K": [-579, -382, -194, -66], "900 K": [-636, -438, -246, -97]}, "c": {"300 K": [-485, -290, -117, -28], "600 K": [-574, -377, -188, -55], "900 K": [-626, -428, -235, -78]}}, "conductivity_over_relaxation_time_1e18_per_ohm_m_s": {"300 K": [0.064, 0.64, 6.3, 53], "600 K": [0.062, 0.62, 6.0, 53], "900 K": [0.059, 0.59, 5.8, 51]}, "conductivity_over_relaxation_time_by_axis_1e18_per_ohm_m_s": {"a": {"300 K": [0.074, 0.74, 7.2, 64], "600 K": [0.071, 0.71, 7.0, 63], "900 K": [0.069, 0.69, 6.8, 62]}, "c": {"300 K": [0.045, 0.45, 4.3, 33], "600 K": [0.042, 0.42, 4.1, 32], "900 K": [0.039, 0.39, 3.8, 30]}}, "fermi_level_above_the_conduction_band_bottom_eV": {"300 K": [-0.08, -0.02, 0.07, 0.34], "600 K": [-0.22, -0.1, 0.04, 0.33], "900 K": [-0.38, -0.2, 0.0, 0.32]}, "conductivity_mass_in_electron_masses": {"300 K": [0.44, 0.44, 0.45, 0.53], "600 K": [0.46, 0.46, 0.47, 0.54], "900 K": [0.48, 0.48, 0.49, 0.55]}, "seebeck_mass_in_electron_masses": {"300 K": [0.95, 0.95, 0.96, 1.1], "600 K": [0.96, 0.97, 0.97, 1.1], "900 K": [0.99, 0.99, 1.0, 1.1]}, "highest_power_factor_over_relaxation_time_1e10_W_per_m_K2_s": {"300 K": 8.9, "600 K": 25, "900 K": 46}, "doping_at_that_power_factor_per_cm3": {"300 K": 8e+19, "600 K": 2e+20, "900 K": 5e+20}, "seebeck_coefficient_at_that_power_factor_microvolt_per_K": {"300 K": -131, "600 K": -132, "900 K": -125}, "gap_of_these_bands_eV": 2.31}, "ground_state": {"method": "r²SCAN", "program": "dft", "energy_above_hull_meV_per_atom": 0, "magnetic_order": "none"}, "notes_on_the_results": {"notes": ["The bands have a gap of 2.31 eV, against a gap of 2.31 eV without spin–orbit coupling.", "Within 0.3 eV of their bottom, the conduction bands have minima at the zone-boundary point k = (0, 0.5, 1) (3 valleys). Here k is in the reciprocal axes of the conventional cell. Valleys with a barrier of under 15 meV between them count as one.", "The remaining notes are on the crystal's structure and ground state.", "Learned potentials relaxed some other structures of this formula and put them higher, and DFT didn't calculate them, so one may still be lower."]}, "run_times": {"this_property": ["r²SCAN+SOC single point with band energies (4 atoms, 108 k-points, bands at 58 k-points): 9 s on 4 vCPUs (AMD EPYC).", "r²SCAN+SOC single point with band energies, 2 runs (4 atoms, 108 k-points): 7 s (bands at 240 k-points) and 7 s (bands at 261 k-points) on 16 vCPUs (AMD EPYC).", "BoltzTraP2, band interpolation and Boltzmann transport (4 atoms, 6 bands, 519 irreducible k-points): 8 s on 4 vCPUs (AMD EPYC).", "BoltzTraP2, band interpolation and search for valleys (4 atoms, 6 bands, 519 irreducible k-points): 5 s on 4 vCPUs (AMD EPYC).", "Together these used 5.2 vCPU-minutes."]}}